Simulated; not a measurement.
{"formula": "MgZnSeS", "space_group": "R3m", "property": "lattice thermal conductivity", "of": {"temperature_K": 300}, "method": {"name": "the phonons' Boltzmann equation with three-phonon, four-phonon and isotope scattering, and wave-like tunnelling between branches, on forces from r²SCAN", "program": "The DFT code, phono3py 4.13 and FourPhonon 1.3, with our own scripts for the force constants", "known_error": "In our test of r²SCAN near 300 K on 44 crystals that are bonded in three dimensions, it lay typically 13% above single crystals' measured values and 50% above polycrystals', and one in ten was off by a factor of 2."}, "notes": ["Mg and Zn are ordered here on sites with like surroundings, over which a real sample may mix them at random. The conductivity is the ordered model's. Scattering by disorder is left out, so the disordered alloy's may be several times lower, above all where it mixes unlike masses.", "The conductivity is a mean over directions, for the perfect lattice as it is at 0 K, whether or not that survives to this temperature.", "The force constants were fitted to the forces in 150 randomly displaced supercells, with Born charges found by perturbation theory with r²SCAN.", "The strongest bonds set the cubic forces' share, which says little of a loosely held atom.", "The carriers' medians are weighted by the heat that each mode carries, and that of the free path needn't be the product of the other two. These medians follow whichever modes still carry the heat, so more scattering can raise them.", "Branches are counted from the lowest at each wavevector.", "The phonons' mesh has 3,249 wavevectors, and a listed mode's share of the heat is that of all its equivalent wavevectors together. The modes nearest Γ also stand for the longer waves that the mesh misses, so their shares, and those of the lowest frequencies, depend on the mesh.", "Tunnelling between branches is in the conductivity, and is left out of the shares of the heat and of the medians.", "The grains' walls are taken to scatter every phonon. The values by axis within one grain have the bulk crystal's tunnelling.", "Wavevectors q are in the reciprocal axes of the conventional cell.", "The remaining notes are on the crystal's structure and ground state.", "The gap in r²SCAN is typically 20 to 30% too narrow, by our tests."], "values": {"conductivity_W_per_m_K": 17, "conductivity_by_axis_W_per_m_K": {"a": 18, "b": 18, "c": 14}, "isotopically_pure_conductivity_W_per_m_K": 18, "conductivity_in_100_nm_grains_W_per_m_K": 8.8, "conductivity_by_axis_within_one_100_nm_grain_W_per_m_K": {"a": 10, "b": 10, "c": 5.7}, "frequency_below_which_heat_is_carried_in_100_nm_grains_cm-1": {"50%": 77, "90%": 161}, "percent_of_heat_by_the_lowest_three_branches_in_100_nm_grains": 62, "lattice_thermal_diffusivity_mm2_per_s": 10, "isochoric_heat_capacity_MJ_per_m3_K": 1.66, "heat_carriers": {"median_free_path_nm": 88, "median_speed_km_per_s": 2.5, "median_lifetime_ps": 36, "percent_of_heat_capacity_that_carries_half_the_heat": 2.3}, "frequency_below_which_heat_is_carried_cm-1": {"50%": 54, "90%": 136}, "percent_of_heat_by_frequency_cm-1": {"0 to 20": 8, "20 to 40": 27, "40 to 60": 20, "60 to 80": 16, "80 to 100": 8, "100 to 120": 6, "120 to 140": 6, "140 to 160": 3, "160 to 180": 2, "over 180": 4}, "percent_of_heat_by_branch": {"1": 26, "2": 31, "3": 20, "4": 11, "5": 8, "6": 2, "7 to 12": 3}, "modes_that_carry_the_most_heat": [{"branch": 2, "at": "q = (1/19, 0, 0)", "equivalent_wavevectors": 6, "frequency_cm-1": 13, "speed_km_per_s": 2.7, "lifetime_ps": 460, "percent_of_heat": 2.9}, {"branch": 3, "at": "q = (1/19, 0, 0)", "equivalent_wavevectors": 6, "frequency_cm-1": 27, "speed_km_per_s": 5.2, "lifetime_ps": 110, "percent_of_heat": 2.7}, {"branch": 2, "at": "q = (1/19, 0, 1/3)", "equivalent_wavevectors": 6, "frequency_cm-1": 21, "speed_km_per_s": 2.8, "lifetime_ps": 340, "percent_of_heat": 2.2}, {"branch": 3, "at": "q = (0, 0, 1/3)", "equivalent_wavevectors": 2, "frequency_cm-1": 31, "speed_km_per_s": 5.4, "lifetime_ps": 180, "percent_of_heat": 2.0}, {"branch": 3, "at": "q = (1/19, 0, 1/3)", "equivalent_wavevectors": 6, "frequency_cm-1": 36, "speed_km_per_s": 4.6, "lifetime_ps": 100, "percent_of_heat": 1.8}, {"branch": 1, "at": "q = (1/19, 0, 0)", "equivalent_wavevectors": 6, "frequency_cm-1": 12, "speed_km_per_s": 2.6, "lifetime_ps": 290, "percent_of_heat": 1.7}, {"branch": 2, "at": "q = (1/19, 1/19, 1/3)", "equivalent_wavevectors": 12, "frequency_cm-1": 28, "speed_km_per_s": 2.9, "lifetime_ps": 140, "percent_of_heat": 1.6}, {"branch": 3, "at": "q = (0, 1/19, 1/3)", "equivalent_wavevectors": 6, "frequency_cm-1": 38, "speed_km_per_s": 4.6, "lifetime_ps": 82, "percent_of_heat": 1.5}], "heat_capacity_weighted_anharmonic_linewidth_percent_of_frequency": 0.96, "cubic_forces_at_classical_thermal_displacements_percent_of_harmonic": 20, "four_phonon_percent_of_heat_carrying_phonons_scattering": 13, "tunnelling_percent_of_conductivity": 1}, "structure": {"cell": {"a": 4.011, "c": 19.619}, "sites": [["Mg", "3a", 0, 0, 0], ["Zn", "3a", 0, 0, 0.4923], ["Se", "3a", 0, 0, 0.8683], ["S", "3a", 0, 0, 0.3731]], "relaxed_in": "r²SCAN", "starting_structure": "a calculated one from the Alexandria database"}, "ground_state": {"method": "r²SCAN", "program": "dft", "energy_above_hull_meV_per_atom": 26, "magnetic_order": "none"}, "notes_on_the_results": {"notes": ["The conductivity would be 16% higher without four-phonon scattering, and 4% lower in the relaxation-time approximation.", "Our own correction for the longest sound waves, which phono3py's mesh samples poorly, gives 9% of the conductivity.", "By the fitted force constants, the lowest optical mode at Γ is 72 cm⁻¹, moving the atoms mostly perpendicular to c, with 39% of its kinetic energy on S, 33% on Mg, 15% on Zn and 13% on Se; and the lowest mode of the waves that double the cell, at q = (0, 0, 3/2), is 38 cm⁻¹, moving the atoms mostly perpendicular to c, with 48% of its kinetic energy on Se and 46% on Zn. Under 40 cm⁻¹ the fit can be off by tens of cm⁻¹, and can hide a weak instability.", "A separate calculation of its harmonic spectrum, by frozen waves, found no imaginary mode at its own wavevectors."]}, "run_times": {"this_property": ["Drawing of randomly displaced supercells: 1 s on 4 vCPUs (Intel Xeon).", "r²SCAN single point, 20 runs: from 9 s (28 atoms, 16 k-points) to 20 s (32 atoms, 12 k-points) on 16 vCPUs, summing to 4.5 min.", "r²SCAN single point, 134 runs: from 8 s (16 atoms, 2×2×2 k-mesh) to 36 s (24 atoms, 18 k-points) on 4 vCPUs (AMD EPYC), summing to 42 min.", "r²SCAN DFPT permittivity and Born charges with their ground state (4 atoms, 196 k-points, further k-points of its own for the field's response): 22 s on 4 vCPUs (AMD EPYC).", "phono3py and FourPhonon, phonon Boltzmann transport with three-phonon scattering and randomly sampled four-phonon processes, after a fit of force constants to given forces (4 atoms, 3,249 three-phonon q-points): 2.7 min on 16 vCPUs (AMD EPYC).", "Together these used 4.7 vCPU-hours."]}}